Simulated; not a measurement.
{"formula": "K5Pb24", "space_group": "I-43m", "property": "relaxed structure and formation energy", "method": {"name": "r²SCAN", "program": "our DFT code", "known_error": "On alloys and other crystals with few anions or none in our tests, it missed measured formation enthalpies by 0.05 eV per atom and volumes by 1.5% on average. Its competing phases and elements may have used any of our builds. Put on one zero, their energies agreed within 0.13 meV per atom in nine of ten, but about one magnetic run in fifty ended in another state."}, "notes": ["A learned potential took the relaxation's first steps, and DFT finished it. No distortion of lower symmetry was looked for, except any that an order of spins or orbitals brings, so the crystal may be unstable against one.", "The hull is built from a list of measured and predicted phases of these elements, in the same method. Most of those were relaxed by a learned potential and then loosely by DFT, which in a few left the potential's cell as it was.", "Without spin–orbit coupling, which lowers free atoms of Tl, Pb, Bi and Po, the cohesive energy is too high.", "The states at the Fermi level are averaged over about 0.1 eV.", "A label such as K1 counts that element's sites, in the structure's order.", "The formation energy is relative to bcc K and fcc Pb.", "Our list of phases has no other structure of this formula, so none was compared."], "values": {"formation_energy_eV_per_atom": -0.158, "energy_above_hull_meV_per_atom": 0, "cohesive_energy_eV_per_atom": 2.64, "band_gap_eV": 0.0, "states_at_fermi_level_per_eV_per_atom": 0.21, "unenhanced_sommerfeld_coefficient_mJ_per_K2_per_mol_of_atoms": 0.5, "density_g_per_cm3": 8.89, "volume_Å3_per_atom": 33.28, "magnetic_order": "none", "formation_energy_with_spin_orbit_eV_per_atom": -0.182, "band_gap_with_spin_orbit_eV": 0.0, "states_at_fermi_level_with_spin_orbit_per_eV_per_atom": 0.25, "dimensions_of_bonding": 3, "is_polar": false, "nearest_neighbours_Å": {"Pb–Pb": 3.15, "K–Pb": 3.54, "K–K": 3.88}, "neighbours": {"K1": "4 K at 3.88 Å and 12 Pb at 4.05 Å", "K2": "15 Pb at 3.54 to 4.20 Å and 1 K at 3.88 Å", "Pb1": "8 Pb at 3.15 to 3.61 Å and 4 K (2 at 3.87, 1 at 3.96 and 1 at 4.05 Å)", "Pb2": "11 Pb at 3.15 to 3.75 Å and 2 K at 3.54 and 4.20 Å"}, "lowest_mixture_of_other_formulas": [{"formula": "K4Pb9", "space_group": "P2_1/m", "share_of_atoms": 0.56, "formation_energy_eV_per_atom": -0.271, "structure_is_from": "the Materials Project"}, {"formula": "Pb", "share_of_atoms": 0.44}], "energy_above_that_mixture_meV_per_atom": -6}, "structure": {"cell": {"a": 12.451}, "sites": [["K", "2a", 0, 0, 0], ["K", "8c", 0.1799, 0.1799, 0.1799], ["Pb", "24g", 0.0959, 0.0959, 0.704], ["Pb", "24g", 0.1402, 0.1402, 0.4589]], "relaxed_in": "r²SCAN", "before_relaxation": {"source": "a calculated one from the Materials Project", "space_group": "I-43m", "cell": {"a": 12.456}, "sites": [["K", "2a", 0, 0, 0], ["K", "8c", 0.1816, 0.1816, 0.1816], ["Pb", "24g", 0.0955, 0.0955, 0.705], ["Pb", "24g", 0.1395, 0.1395, 0.4597]]}}, "notes_on_the_results": {"notes": ["The values with spin–orbit coupling rest on a further run, with no atom moved. All the others leave it out. In our tests on six compounds, our DFT code and VASP differed by 0.01 eV per atom on average in the coupling's effect on the formation energy. The coupling's change in the states at the Fermi level is only rough, above all near a band's edge, since its tetrahedra aren't corrected for the bands' curvature.", "No moments survive from a start with parallel spins."]}, "run_times": {"relaxation_and_ground_state": ["Our DFT code, r²SCAN single point, 3 runs (29 atoms): from 17 s (3×3×3 k-mesh, spin-polarised) to 18 s (32 k-points, spin-polarised, light settings) on 16 vCPUs (AMD EPYC), summing to 52 s.", "Our DFT code, r²SCAN single point (29 atoms, 32 k-points, light settings): 30 s on 4 vCPUs (AMD EPYC).", "Our DFT code, r²SCAN relaxation (29 atoms, 4×4×4 k-mesh, 5 steps): 27 s on 16 vCPUs (AMD EPYC).", "Our DFT code, r²SCAN single point with band energies (29 atoms, 4×4×4 k-mesh, bands at 19 k-points): 34 s on 16 vCPUs (AMD EPYC).", "Our DFT code, r²SCAN single point with density of states (29 atoms, 3×3×3 k-mesh, 6×6×6 k-mesh for the density of states): 20 s on 16 vCPUs (AMD EPYC).", "Our DFT code, r²SCAN+SOC single point with density of states (29 atoms, 3×3×3 k-mesh, 6×6×6 k-mesh for the density of states): 69 s on 16 vCPUs (AMD EPYC).", "Together these used 56 vCPU-minutes."]}}